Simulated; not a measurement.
{"material": "ZrN", "structure_type": "rock salt", "space_group": "Fm-3m (225)", "method": "Plane-wave PAW DFT, on a perfect, fully ordered crystal. r²SCAN, PBEsol and RPBE each relaxed it at 0 K within its space group, and searched its primitive cell for a lower electronic or magnetic state. Each keeps its own lattice. The main method is r²SCAN, whose lattice and moments any further method takes, with no such search. Spin–orbit coupling is left out unless it's named. The linearised Boltzmann equation was solved with harmonic phonons and their couplings from density-functional perturbation theory. It leaves out thermal expansion, anharmonicity, defects, and scattering by other electrons or by spins. A mean resistivity is that of the mean conductivity. A mean free path is the Fermi surface's ρλ over the resistivity, unless it's weighted by the current.", "lab_check": "This method missed its lab check. At room temperature the main method differed from the measured phonon-limited resistivities of 10 compounds by a factor of 1.6 on average (7 too low). Studies of one compound can differ by 70%. It differed from 16 less certain values, most of which include defects' resistance, by a factor of 1.9 on average (15 too low).", "conventional_cell_by_method": {"r²SCAN": {"a_A": 4.5859}, "PBEsol": {"a_A": 4.5524}, "RPBE": {"a_A": 4.6188}}, "primitive_cell_in_r²SCAN": {"vectors_A": [[0.0, 2.2929, 2.2929], [2.2929, 0.0, 2.2929], [2.2929, 2.2929, 0.0]], "fractional_sites": [["Zr", 0.0, 0.0, 0.0], ["N", 0.5, 0.5, 0.5]]}, "doubts": ["Some of these results are doubtful; see the notes after them."], "by_method": {"r²SCAN": {"resistivity_uohm_cm": {"295 K": 14.2, "373 K": 19.0, "673 K": 36.6}, "at_295_K": {"mean_free_path_nm": 4.71, "current_weighted_mean_free_path_nm": 4.85}, "on_the_0_K_Fermi_surface": {"electron_phonon_coupling": 0.843, "transport_coupling": 1.14, "log_mean_phonon_meV": 29.2, "squared_plasma_energy_eV2": 79.4}}, "PBEsol": {"resistivity_uohm_cm": {"295 K": 10.8, "373 K": 14.7, "673 K": 28.8}, "at_295_K": {"mean_free_path_nm": 6.06, "current_weighted_mean_free_path_nm": 6.28}, "on_the_0_K_Fermi_surface": {"electron_phonon_coupling": 0.681, "transport_coupling": 0.896, "log_mean_phonon_meV": 32.2, "squared_plasma_energy_eV2": 79.6}}, "RPBE": {"resistivity_uohm_cm": {"295 K": 13.9, "373 K": 18.6, "673 K": 35.8}, "at_295_K": {"mean_free_path_nm": 4.87, "current_weighted_mean_free_path_nm": 5.03}, "on_the_0_K_Fermi_surface": {"electron_phonon_coupling": 0.775, "transport_coupling": 1.03, "log_mean_phonon_meV": 28.8, "squared_plasma_energy_eV2": 73.9}}, "r²SCAN with spin–orbit coupling": {"resistivity_uohm_cm": {"295 K": 14.3, "373 K": 19.2, "673 K": 37.0}, "at_295_K": {"mean_free_path_nm": 4.69, "current_weighted_mean_free_path_nm": 4.85}, "on_the_0_K_Fermi_surface": {"electron_phonon_coupling": 0.843, "transport_coupling": 1.14, "log_mean_phonon_meV": 29.2, "squared_plasma_energy_eV2": 78.8}}}, "mean_resistivity_at_295_K": {"range_across_methods_as_percent_of_their_mean": 26.0, "over_copper's_in_the_same_functional": {"r²SCAN": 8.57, "PBEsol": 6.69, "RPBE": 7.45, "r²SCAN with spin–orbit coupling": 8.64}}, "convergence_in_r²SCAN_at_295_K": {"meshes": {"electrons": [20, 20, 20], "phonons": [5, 5, 5], "scattering": [20, 20, 20]}, "compared_with": {"electrons": [35, 35, 35], "phonons": [7, 7, 7], "scattering": [28, 28, 28]}, "largest_change_of_the_resistivity_along_an_axis_percent": 0.2}, "notes_on_the_results": {"doubts": ["In r²SCAN, RPBE and r²SCAN with spin–orbit coupling the program warned that its phonons hadn't converged with their meshes."]}, "run_times": ["r²SCAN relaxation of the crystal, with a search for lower electronic states, in the DFT code (2 atoms): 18 s on 16 vCPUs (AMD EPYC).", "PBEsol relaxation of the crystal, with a search for lower electronic states, in the DFT code (2 atoms): 14 s on 32 vCPUs (AMD EPYC).", "RPBE relaxation of the crystal, with a search for lower electronic states, in the DFT code (2 atoms): 14 s on 32 vCPUs (AMD EPYC).", "r²SCAN phonons and phonon-limited resistivity, in the DFT code, 3 runs (2 atoms): 90 to 474 s each on 32 vCPUs (AMD EPYC).", "PBEsol phonons and phonon-limited resistivity, in the DFT code, 2 runs (2 atoms): 59 to 70 s each on 32 vCPUs (AMD EPYC).", "RPBE phonons and phonon-limited resistivity, in the DFT code, 2 runs (2 atoms): 73 to 74 s each on 32 vCPUs (AMD EPYC).", "r²SCAN with spin–orbit coupling phonons and phonon-limited resistivity, in the DFT code, 2 runs (2 atoms): 236 to 390 s each on 32 vCPUs (AMD EPYC)."]}